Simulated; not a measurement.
{"formula": "RbTi2(PO4)3", "space_group": "R-3c", "property": "the elastic constants, and the bulk, shear and Young's moduli", "method": {"name": "small strains, starting from the crystal as relaxed in r²SCAN+rVV10", "program": "our DFT code", "run_in": "r²SCAN+rVV10", "as_run": ["Our DFT code strained the relaxed crystal, in r²SCAN+rVV10."], "by_quantity": ["bulk modulus: r²SCAN+rVV10, Hill's mean"], "in_general": "The cell is strained slightly along each independent direction, its atoms are relaxed, and the elastic constants are read from the stresses, in the ground state's own method and magnetic order. The moduli are Hill's means for a dense polycrystal at 0 K. They say how a perfect crystal gives at first, and nothing of when it yields or breaks. Our DFT code, VASP or ABINIT gives the forces and stresses, and our own scripts fit the constants to them. Outside our DFT code they also relax the atoms, and they correct VASP's stress for its cutoff."}, "notes": ["Our DFT code strained the relaxed crystal, in r²SCAN+rVV10."], "values": {"bulk_modulus_in_GPa": 128, "shear_modulus_in_GPa": 62, "Young's_modulus_in_GPa": 159}, "structure": {"cell": {"a": 8.3, "c": 23.657}, "sites": [["Rb", "6b", 0, 0, 0], ["Ti", "12c", 0, 0, 0.1512], ["P", "18e", 0.2789, 0, 0.25], ["O", "36f", 0.0317, 0.2012, 0.8976], ["O", "36f", 0.0683, 0.2131, 0.1997]], "relaxed_in": "r²SCAN+rVV10", "starting_structure": "a measured one from the Crystallography Open Database"}, "notes_on_the_results": {"notes": ["Elastic constants in GPa (atoms relaxed under strains of about 1%, x along a and y in the plane of a and b): C₁₁ = 177, C₁₂ = 72.8, C₁₃ = 112, C₃₃ = 244, C₄₄ = 86.9, C₁₄ = −13.0.", "A polycrystal, by Hill's mean: bulk modulus 128 GPa, shear modulus 61.7 GPa, Young's modulus 159 GPa, Poisson's ratio 0.29."]}, "run_times": {"this_calculation": ["Our DFT code, r²SCAN+rVV10 relaxation in a fixed cell for the elastic constants, 5 runs (36 atoms, 50 k-points): from 12 s (5 steps) to 74 s (6 steps) on 16 vCPUs (AMD EPYC), summing to 2.8 min."]}}